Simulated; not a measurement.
{"formula": "Ti4O3N", "space_group": "Pm-3m", "property": "core-level shift in X-ray photoemission", "of": {"line": "N 1s", "reference": "TiN, in space group 225"}, "method": {"name": "r²SCAN without spin–orbit coupling, with a core electron lifted to the Fermi level on one atom in a supercell of 64 atoms, and the valence electrons relaxed (ΔSCF). Our own script subtracts the reference crystal's result", "program": "VASP 6.6.1", "known_error": "Our only tests on magnets were ten lines of Fe, Co, Ni, NiO, Co₃Sn₂S₂, CuBi₂O₄ and VN (to which r²SCAN gives moments), of which divalent Cu's lay 1.5 eV below the measured one, and the others from 0.7 below to 0.4 above, while in ionic oxides without moments most lines were about 1 eV too high."}, "notes": ["The spins were started in the crystal's ferrimagnetic order. The reference, TiN, is calculated with no moments allowed, so any shift includes what the moments themselves do.", "A positive shift is a higher binding energy than the reference's. The initial-state part is from the level's depth in the ground state, and the screening part is positive where the hole is screened less well than in the reference. Satellites, vibrations and surfaces are left out.", "The level's depth is from the crystal's own cell, and the screening part from two runs of the supercell with the same settings, with the hole and without. There the hole's atom is a species of its own, and the others may have softer PAW files.", "The reference was calculated at its measured structure.", "The remaining notes are on the crystal's structure and ground state.", "Without a U, r²SCAN can turn an insulating oxide or halide with moments into a metal.", "r²SCAN can give a metal moments that are too large, or that the real one lacks, and can choose the wrong order."], "caution": "Some of these results are doubtful; see the notes after them.", "structure": {"cell": {"a": 4.262}, "sites": [["Ti", "1a", 0, 0, 0], ["Ti", "3c", 0, 0.5, 0.5], ["O", "3d", 0.5, 0, 0], ["N", "1b", 0.5, 0.5, 0.5]], "relaxed_in": "r²SCAN", "starting_structure": "an ordered model of a disordered alloy, made by putting other elements into a structure from the Materials Project or the Crystallography Open Database and relaxing it with the learned potential PET-OMat"}, "values": {"binding_energy_from_the_fermi_level_eV": 397.48, "binding_energy_shift_eV": 0.31, "initial_state_part_eV": 0.3, "screening_part_eV": 0.01, "counted_from": "the Fermi level", "reference_counted_from": "the Fermi level"}, "ground_state": {"method": "r²SCAN", "program": "our DFT code", "energy_above_hull_meV_per_atom": 207, "magnetic_order": "ferrimagnetic"}, "notes_on_the_results": {"notes": ["A magnetic oxide or halide that has no gap here may be a false metal, whose orbitals can rearrange throughout the supercell once the hole lowers the symmetry, and so make the hole too cheap. A cell of 32 atoms gives the same cost within 0.1 eV, which shows no sign of such a rearrangement. It doesn't tell whether the real crystal has a gap."]}, "run_times": {"this_property": ["VASP, r²SCAN ground state with its core levels, 2 runs: 46 s (2 atoms, 22×22×22 k-mesh) and 2.6 min (8 atoms, 1,024 k-points, spin-polarised) on 16 vCPUs (AMD EPYC).", "VASP, r²SCAN ΔSCF core-level binding energy from a ground state and a core-hole run, 3 runs: from 6.1 min (54 atoms, 4×4×4 k-mesh) to 26 min (64 atoms, 54 k-points, spin-polarised) on 16 vCPUs (AMD EPYC), summing to 40 min.", "Together these used 12 vCPU-hours.", "Its runs, timed or not, include those on its reference."]}}